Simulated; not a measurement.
{"material": "amorphous Ge₃₀S₃₅Se₃₅", "family": "selector and phase-change alloys", "design": {"base": "S", "second": "Se", "second_percent": 35, "third": "Ge", "third_percent": 30, "fourth": null, "fourth_percent": 0}, "nominal_atomic_percent": {"Ge": 30.0, "S": 35.0, "Se": 35.0}, "method": "One cell of this glass, which learned potentials quenched from the melt and DFT then relaxed. One cell's values scatter about the glass's. The melts were cooled under a load, which was chosen to bring six trial glasses near their measured densities. So fast a quench leaves more disorder than a real glass has, and the composition may really crystallise or unmix. VASP then calculated the cells in r²SCAN+rVV10 at one k-point, without spin. A cell counts as relaxed if no force is over 0.15 eV/Å. A learned potential proposes how the ions follow a strain or a field, and directions in which it slides are pinned. That can leave one cell's modulus a fifth too high. The moduli are Voigt's averages, an upper bound. Neighbours are counted within 0.4 Å of the sum of their covalent radii but not across four-membered rings, and their means are over the atoms. The mean bond length averages each kind of bond's median. The formation energy is from the elements' crystals and molecules, whose runs had their own cutoff and k-meshes, with no correction. The electrons' responses are plain r²SCAN's. The spectrum is of independent electrons on a finer mesh, with the empty bands raised by HSE06's shift. Tauc's line is fitted where α is 100,000 to 400,000 per cm. The index is at 1550 nm, from that spectrum alone. The index leaves out the defects' absorption, below the Tauc gap or under 0.25 eV in r²SCAN. A nearly gapless cell's index can be a fifth from the others'.", "check_against_measurements": {"summary": "Against measurements on chalcogenide films and glasses, this method's mean error, and its root-mean-square error in a change, were: density 3% low and 4% (32 cases, and 1 with no value); Young's modulus 14% low and 20% (32 cases); index 7% high and 11% (18 cases); dielectric constant κ 4% high and 24% (8 cases, and 2 with no value); Tauc gap 22% low and 29% (27 cases). Over amorphous materials of all sorts, they were 1% high and 2% for 50 bond lengths, and 1% high and 13% for 53 coordination numbers. Between like materials the Tauc gap did no better than predicting no change. There were too few cases to judge dielectric constant κ. No formation energy or thermal conductivity was compared.", "properties": {"density": {"bar": "met", "least_change_taken_as_resolved": "10%"}, "Young's modulus": {"bar": "missed, with an error in a change of 20%, against a bar of 13% and 44% for predicting no change", "least_change_taken_as_resolved": "22%"}, "refractive index": {"bar": "missed, with an error in a change of 11%, against a bar of 3.5% and 22% for predicting no change", "least_change_taken_as_resolved": "13%"}, "mean bond length": {"bar": "missed, with an error in a change of 2.7% among films, against a bar of 2% and 22% for predicting no change", "least_change_taken_as_resolved": "4%"}, "mean coordination number": {"bar": "missed, with an error in a change of 13% (15% among films), against a bar of 10% and 69% for predicting no change", "least_change_taken_as_resolved": "17%"}}, "failed": {"Tauc gap, between like materials": "an error in a change of 29%, against a bar of 9% and 24% for predicting no change"}}, "atoms_in_the_cell": {"Ge": 30, "S": 35, "Se": 35}, "density_g_per_cm3": 3.408, "youngs_modulus_gpa": 17.501, "mean_coordination": 2.6, "mean_bond_length_angstrom": 2.3, "formation_energy_ev_per_atom": -0.222, "bulk_modulus_gpa": 10.712, "shear_modulus_gpa": 7.127, "failures": [], "structure_from_the_learned_potential": {"cubic_cell_side_angstrom": 14.287, "positions_angstrom": {"Ge": [[8.409, 3.165, 5.003], [4.196, 13.891, 2.114], [13.603, 4.429, 12.396], [5.625, 13.685, 10.295], [7.538, 10.539, 9.881], [9.496, 13.809, 1.402], [2.731, 3.612, 12.63], [12.064, 12.458, 6.111], [6.665, 5.213, 2.801], [0.585, 5.542, 4.155], [11.263, 2.071, 14.154], [3.286, 13.751, 4.899], [0.794, 8.389, 6.062], [5.395, 8.325, 12.042], [2.976, 0.736, 10.414], [0.771, 14.127, 7.431], [12.711, 9.986, 11.221], [13.76, 11.042, 0.257], [4.359, 5.675, 10.22], [5.133, 2.294, 4.1], [6.582, 7.269, 0.715], [0.299, 4.429, 0.923], [10.052, 0.806, 7.121], [11.664, 10.231, 3.078], [0.527, 8.65, 2.585], [13.052, 7.507, 8.656], [10.257, 3.395, 11.773], [8.875, 3.523, 8.453], [1.964, 5.575, 7.429], [6.569, 13.545, 13.925]], "S": [[5.09, 4.526, 4.232], [4.917, 8.536, 14.231], [9.492, 10.428, 2.587], [3.366, 4.394, 8.645], [12.767, 11.891, 2.068], [4.729, 4.235, 11.928], [13.553, 6.916, 5.31], [7.652, 11.618, 14.22], [7.073, 1.418, 4.685], [9.291, 10.59, 11.291], [10.15, 3.97, 13.953], [14.192, 9.263, 7.915], [13.728, 4.038, 2.932], [4.565, 1.811, 2.001], [5.71, 10.362, 11.148], [2.743, 7.519, 6.7], [2.707, 1.386, 12.557], [14.128, 12.919, 11.605], [12.163, 10.004, 13.384], [12.066, 4.389, 10.848], [6.725, 7.449, 2.939], [1.2, 4.444, 11.245], [12.738, 7.79, 10.847], [6.875, 0.223, 11.956], [11.076, 3.643, 8.021], [4.448, 12.997, 0.113], [4.86, 1.279, 9.338], [1.731, 6.749, 2.67], [2.478, 4.202, 0.532], [6.178, 5.051, 0.644], [8.235, 1.403, 8.235], [3.675, 1.54, 5.619], [7.298, 7.151, 11.778], [8.686, 4.328, 3.123], [11.24, 0.927, 1.734]], "Se": [[0.431, 13.063, 13.726], [8.327, 4.209, 10.668], [14.142, 5.411, 8.514], [3.497, 12.743, 10.79], [1.215, 10.014, 4.415], [13.224, 12.793, 8.162], [1.386, 9.707, 0.67], [11.9, 10.193, 5.448], [1.966, 13.658, 2.901], [10.76, 1.069, 12.095], [2.496, 12.612, 6.807], [7.788, 4.713, 6.738], [1.792, 4.12, 5.553], [10.98, 7.062, 7.509], [7.602, 0.876, 1.041], [13.229, 13.751, 4.465], [8.444, 7.87, 13.745], [10.419, 1.908, 5.041], [3.3, 7.585, 11.139], [13.704, 2.469, 13.906], [14.167, 1.203, 5.71], [8.09, 9.2, 8.01], [1.08, 1.429, 9.164], [13.526, 6.15, 14.002], [5.271, 12.84, 3.965], [12.474, 8.175, 2.259], [6.347, 6.361, 9.333], [9.391, 7.562, 9.124], [11.756, 1.603, 8.586], [0.568, 10.969, 10.885], [9.826, 12.792, 6.836], [9.27, 12.461, 3.4], [6.947, 12.519, 8.693], [11.014, 11.181, 9.998], [9.684, 12.362, 13.838]]}}, "structure_relaxed_by_dft": {"cubic_cell_side_angstrom": 14.35, "positions_angstrom": {"Ge": [[8.439, 3.156, 4.999], [4.222, 13.952, 2.147], [13.638, 4.438, 12.416], [5.632, 13.754, 10.389], [7.61, 10.603, 9.98], [9.553, 13.862, 1.408], [2.692, 3.621, 12.702], [12.137, 12.545, 6.151], [6.708, 5.183, 2.774], [0.58, 5.59, 4.175], [11.253, 2.087, 14.172], [3.315, 13.838, 4.953], [0.754, 8.442, 6.091], [5.463, 8.349, 12.094], [2.97, 0.742, 10.496], [0.791, 14.193, 7.481], [12.752, 10.032, 11.263], [13.827, 11.072, 0.261], [4.395, 5.646, 10.275], [5.158, 2.284, 4.118], [6.591, 7.271, 0.716], [0.268, 4.42, 0.911], [10.117, 0.83, 7.165], [11.739, 10.31, 3.089], [0.533, 8.708, 2.621], [13.084, 7.572, 8.692], [10.29, 3.381, 11.718], [8.898, 3.557, 8.441], [1.948, 5.635, 7.463], [6.609, 13.59, 14.014]], "S": [[5.12, 4.522, 4.211], [4.917, 8.525, 14.273], [9.56, 10.507, 2.587], [3.37, 4.435, 8.654], [12.838, 11.968, 2.065], [4.708, 4.182, 11.968], [13.586, 6.955, 5.334], [7.712, 11.666, 14.29], [7.104, 1.393, 4.696], [9.364, 10.59, 11.388], [10.167, 3.991, 13.911], [14.243, 9.336, 7.953], [13.804, 4.062, 2.95], [4.553, 1.822, 2.017], [5.797, 10.427, 11.282], [2.723, 7.576, 6.706], [2.667, 1.385, 12.643], [14.189, 12.953, 11.674], [12.237, 10.017, 13.448], [12.144, 4.388, 10.826], [6.761, 7.422, 2.945], [1.204, 4.467, 11.287], [12.752, 7.833, 10.89], [6.889, 0.237, 12.05], [11.109, 3.699, 8.015], [4.486, 13.029, 0.157], [4.858, 1.286, 9.428], [1.731, 6.799, 2.683], [2.463, 4.218, 0.538], [6.221, 5.047, 0.607], [8.276, 1.424, 8.259], [3.713, 1.563, 5.678], [7.374, 7.175, 11.898], [8.715, 4.262, 3.077], [11.287, 0.954, 1.706]], "Se": [[0.554, 13.02, 13.757], [8.337, 4.3, 10.627], [14.194, 5.475, 8.545], [3.499, 12.81, 10.882], [1.199, 10.08, 4.448], [13.31, 12.848, 8.193], [1.418, 9.797, 0.733], [11.93, 10.279, 5.458], [1.994, 13.7, 2.95], [10.872, 1.053, 12.117], [2.522, 12.676, 6.848], [7.809, 4.723, 6.705], [1.792, 4.174, 5.578], [11.018, 7.142, 7.526], [7.614, 0.843, 1.101], [13.304, 13.836, 4.509], [8.458, 7.938, 13.824], [10.453, 1.906, 5.063], [3.383, 7.607, 11.136], [13.735, 2.492, 13.948], [14.275, 1.215, 5.751], [8.071, 9.277, 8.082], [1.065, 1.415, 9.246], [13.582, 6.157, 14.048], [5.311, 12.935, 4.014], [12.555, 8.245, 2.269], [6.425, 6.225, 9.405], [9.353, 7.552, 9.089], [11.819, 1.681, 8.603], [0.527, 11.008, 10.867], [9.901, 12.865, 6.909], [9.375, 12.53, 3.429], [6.985, 12.589, 8.82], [11.057, 11.261, 10.088], [9.737, 12.43, 13.892]]}}, "run_times": ["melt and quench on a learned NEP in LAMMPS, and an anneal on PET-MAD-S 1.6, 6 runs (100 atoms): 923 to 1,366 s each on 4 vCPUs (AMD EPYC).", "r²SCAN+rVV10 relaxation in VASP, 6 runs (100 atoms): 425 to 2,102 s each on 16 vCPUs (AMD EPYC, Intel Xeon).", "r²SCAN response to a field in VASP, 4 runs (100 atoms): 859 to 3,872 s each on 16 vCPUs (AMD EPYC, Intel Xeon).", "r²SCAN+rVV10 force constants in VASP, 4 runs (100 atoms): 709 to 1,356 s each on 16 vCPUs (AMD EPYC).", "r²SCAN+rVV10 elastic constants in VASP, 6 runs (100 atoms): 1,080 to 1,864 s each on 16 vCPUs (AMD EPYC, Intel Xeon).", "HSE06 levels in VASP, 4 runs (100 atoms): 140 to 224 s each on 16 vCPUs (AMD EPYC, Intel Xeon).", "r²SCAN optical spectrum in VASP, 4 runs (100 atoms): 387 to 847 s each on 16 vCPUs (AMD EPYC, Intel Xeon)."]}